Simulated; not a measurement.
{"formula": "YNiAl", "space_group": "P-62m", "property": "relaxed structure and ground state", "method": {"name": "vdW-DF2", "program": "VASP 6.6.1", "in_general": "The crystal is relaxed with density functional theory in VASP, a plane-wave PAW code, using vdW-DF2, a nonlocal van der Waals functional, with spin. DFT starts from a learned potential's guess (PET-MAD or PET-OMat) where that lies near the starting structure, and from the starting structure too where the guess goes far. A few collinear magnetic orders are tried wherever a moment survives, and the relaxation keeps the starting symmetry unless such an order lowers it. All this is at 0 K, for perfectly ordered crystals, without zero-point energy, spin–orbit coupling or a Hubbard U. VASP gives the energies, forces and stresses, and our own optimiser moves the atoms and the cell, with the stress corrected for the finite cutoff."}, "values": {"volume_Å3_per_atom": 19.17, "density_g_per_cm3": 5.04, "formation_energy_eV_per_atom": -0.672, "band_gap_eV": 0.0, "magnetic_order": "none"}, "structure": {"cell": {"a": 7.087, "c": 3.966}, "sites": [["Y", "3f", 0.4155, 0, 0], ["Ni", "1a", 0, 0, 0], ["Ni", "2d", "1/3", "2/3", 0.5], ["Al", "3g", 0.7663, 0, 0.5]], "relaxed_in": "vdW-DF2", "starting_structure": "a calculated one from the Materials Project", "before_relaxation": {"space_group": "P-62m", "cell": {"a": 6.938, "c": 3.888}, "sites": [["Y", "3f", 0.417, 0, 0], ["Ni", "1a", 0, 0, 0], ["Ni", "2d", "1/3", "2/3", 0.5], ["Al", "3g", 0.7675, 0, 0.5]]}}, "notes_on_the_results": {"notes": ["Relaxed YNiAl: space group P-62m, 9 atoms in the primitive cell, 19.17 Å³ per atom, 5.04 g/cm³", "Neighbours: Y has 5 Ni (4 at 2.91 and 1 at 2.94 Å), 6 Al (2 at 3.18 and 4 at 3.24 Å) and 4 Y at 3.69 Å. Ni1 has 6 Al at 2.58 Å and 3 Y at 2.94 Å. Ni2 has 3 Al at 2.78 Å and 6 Y at 2.91 Å. Al has 4 Ni (2 at 2.58 and 2 at 2.78 Å), 2 Al at 2.87 Å and 6 Y (2 at 3.18 and 4 at 3.24 Å). The shortest Ni–Ni distance is 3.97 Å.", "Formation energy: −0.672 eV per atom, from hcp Y (space group P6_3/mmc), ferromagnetic fcc Ni (space group Fm-3m) and fcc Al (space group Fm-3m).", "Magnetism: no moments. No lower state came from starting with parallel or opposed spins.", "Band gap (vdW-DF2): none, so it is a metal. The density of states at the Fermi level, averaged over about 0.1 eV, is 0.84 per eV per atom."]}, "run_times": {"this_calculation": ["VASP, vdW-DF2 single point, 9 runs (9 atoms): from 46 s (200 k-points, light settings) to 4.7 min (200 k-points, spin-polarised, light settings) on 16 vCPUs, summing to 24 min.", "VASP, vdW-DF2 single point, 3 runs (18 atoms, spin-polarised, light settings): from 7.0 min (100 k-points) to 11 min (144 k-points) on 32 vCPUs, summing to 27 min.", "The learned potential PET-OMat, finite-difference Hessian to precondition DFT's relaxation, 2 runs (9 atoms): 9 to 12 s each on 4 vCPUs (AMD EPYC).", "VASP, vdW-DF2 relaxation, 2 runs (9 atoms): 7.3 min (360 k-points, 3 steps) and 13 min (128 k-points, 8 steps) on 16 vCPUs.", "VASP, vdW-DF2 single point with band energies (9 atoms, 360 k-points, bands at 88 k-points): 6.8 min on 16 vCPUs (AMD EPYC).", "Together these used 28 vCPU-hours."]}}